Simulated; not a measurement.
{"formula": "BaAu6Si2", "space_group": "P4/mmm", "property": "relaxed structure and formation energy", "method": {"name": "r²SCAN", "program": "dft", "known_error": "On alloys and other crystals with few anions or none in our tests, it missed measured formation enthalpies by 0.05 eV per atom and volumes by 1.5% on average. Its competing phases and elements may have used any of our builds. Put on one zero, their energies agreed within 0.13 meV per atom in nine of ten, but about one magnetic run in fifty ended in another state."}, "notes": ["A learned potential took the relaxation's first steps, and DFT finished it. No distortion of lower symmetry was looked for, except any that an order of spins or orbitals brings, so the crystal may be unstable against one.", "The values with spin–orbit coupling rest on a further run, with no atom moved. All the others leave it out.", "The hull is built from a list of measured and predicted phases of these elements, in the same method. Most of those were relaxed by a learned potential and then loosely by DFT, which in a few left the potential's cell as it was.", "In our tests the cohesive energies of 22 transition metals missed by 0.4 eV per atom on average, and a compound carries its elements' errors in proportion.", "The states at the Fermi level are averaged over about 0.1 eV.", "A label such as Au1 counts that element's sites, in the structure's order.", "The formation energy is relative to bcc Ba, fcc Au and diamond Si.", "Our list of phases has no other structure of this formula, so none was compared."], "values": {"formation_energy_eV_per_atom": -0.3, "energy_above_hull_meV_per_atom": 93, "cohesive_energy_eV_per_atom": 3.85, "band_gap_eV": 0.0, "states_at_fermi_level_per_eV_per_atom": 0.24, "unenhanced_sommerfeld_coefficient_mJ_per_K2_per_mol_of_atoms": 0.57, "density_g_per_cm3": 12.86, "volume_Å3_per_atom": 19.73, "magnetic_order": "none", "formation_energy_with_spin_orbit_eV_per_atom": -0.3, "band_gap_with_spin_orbit_eV": 0.0, "states_at_fermi_level_with_spin_orbit_per_eV_per_atom": 0.25, "dimensions_of_bonding": 3, "is_polar": false, "nearest_neighbours_Å": {"Au–Si": 2.55, "Au–Au": 2.9, "Ba–Au": 3.33}, "neighbours": {"Ba": "8 Au at 3.33 Å and 8 Si at 3.53 Å", "Au1": "12 Au (8 at 2.90 and 4 at 3.27 Å) [distorted cuboctahedron]", "Au2": "2 Si at 2.83 Å and 12 Au (8 at 2.90 and 4 at 3.27 Å)", "Au3": "2 Si at 2.55 Å (130° apart), 4 Au at 2.90 Å and 2 Ba at 3.33 Å [4 more Au at 3.27 Å]", "Si": "5 Au (4 at 2.55 and 1 at 2.83 Å), 1 Si at 2.63 Å and 4 Ba at 3.53 Å"}, "lowest_mixture_of_other_formulas": [{"formula": "BaAu5Si2", "space_group": "Pnma", "share_of_atoms": 0.889, "formation_energy_eV_per_atom": -0.442, "structure_is_by_analogy": true}, {"formula": "Au", "share_of_atoms": 0.111}], "energy_above_that_mixture_meV_per_atom": 93}, "structure": {"cell": {"a": 4.628, "c": 8.292}, "sites": [["Ba", "1a", 0, 0, 0], ["Au", "1b", 0, 0, 0.5], ["Au", "1d", 0.5, 0.5, 0.5], ["Au", "4i", 0, 0.5, 0.2889], ["Si", "2h", 0.5, 0.5, 0.1585]], "relaxed_in": "r²SCAN", "before_relaxation": {"source": "a guess, made by putting other elements into a known structure and scaling its cell", "space_group": "P4/mmm", "cell": {"a": 4.621, "c": 8.637}, "sites": [["Ba", "1a", 0, 0, 0], ["Au", "1b", 0, 0, 0.5], ["Au", "1d", 0.5, 0.5, 0.5], ["Au", "4i", 0, 0.5, 0.2956], ["Si", "2h", 0.5, 0.5, 0.1446]]}}, "notes_on_the_results": {"notes": ["No lower state came from starting with parallel spins.", "Its electrons could fill whole bands, but these overlap the next by at least 1.72 eV."]}, "run_times": {"relaxation_and_ground_state": ["The learned potential PET-MAD, first guess at the structure, which DFT may not use (9 atoms): 12 s on 4 vCPUs (AMD EPYC).", "r²SCAN single point, 5 runs (9 atoms): from 8 s (192 k-points, light settings) to 17 s (486 k-points) on 4 vCPUs (Intel Xeon), summing to 68 s.", "r²SCAN relaxation (9 atoms, 192 k-points, 5 steps): 16 s on 4 vCPUs (Intel Xeon).", "r²SCAN relaxation (9 atoms, 486 k-points, 5 steps): 16 s on 16 vCPUs (Intel Xeon).", "r²SCAN single point with band energies (9 atoms, 294 k-points, bands at 126 k-points): 13 s on 16 vCPUs (Intel Xeon).", "r²SCAN single point with density of states (9 atoms, 128 k-points, 1,024-point k-mesh for the density of states): 43 s on 4 vCPUs (Intel Xeon).", "r²SCAN+SOC single point with density of states (9 atoms, 128 k-points, 1,024-point k-mesh for the density of states): 36 s on 16 vCPUs (Intel Xeon).", "Together these used 27 vCPU-minutes."]}}